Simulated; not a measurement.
{"material": "amorphous Zr₀.₆Sn₀.₄O₂ on GaN", "family": "amorphous insulators on GaN and silicon carbide", "design": {"channel": "GaN", "host": "Zr", "guest": "Sn", "share": 0.4, "nitrogen": 0}, "what": "band alignment of amorphous Zr₀.₆Sn₀.₄O₂ on GaN(0001)", "method": "The line-up is the mean of 10 stacks in r²SCAN, and the insulator's edges are the median of 6 vibrating cells in dielectric-dependent PBE0. All were quenched with the learned potential PET-MAD. The channel's edges are HSE06's, with spin–orbit coupling. The code is our DFT code, but for the channel's lattice and spin–orbit shift and the permittivity, which are VASP's. The interfaces are abrupt, with no interlayer. A stack has a gap if r²SCAN gives it over 0.3 eV at its one k-point. The others are averaged in, and the barriers are unsound if they are the majority. The optical permittivity is from r²SCAN in VASP.", "check_against_measurements": {"summary": "Barriers for holes were compared with 18 photoemission values from three groups, mostly of simple oxides on GaN. A change of insulator within one group's values was 0.63 eV off, against 1.03 eV for predicting no change, but among the metal oxides alone it was hardly better than predicting no change. Barriers for electrons failed the same check (1.6 eV off, no better than no change), and oxynitrides, the interface's own dipole and the other properties are unchecked.", "properties": {"barrier for holes": {"bar": "missed, with an error in a change of 0.63 eV, where 0.5 was allowed and predicting no change gives 1.03", "least_change_taken_as_resolved": "0.65 eV"}}, "failed": {"barrier for electrons": "an error in a change of 1.63 eV, against a bar of 0.50 and 1.60 for predicting no change"}}, "known_limit": "Against 12 measured cases on GaN and SiC, ten of this method's conduction edges were within about 0.8 eV, as often high as low. MgO's was about 3 eV too low, and that of an oxide of Al and Ti 1.5 eV too high. So a change in the barrier for electrons between insulators was no better than predicting none.", "caveats": ["By our own rule, a cell is partly crystallised if its cations' strongest Bragg peak is over half a perfect crystal's. Glassy ones have 0.15 to 0.4 of it, and some lie between.", "The hybrid's gaps of these glasses can miss those of real films by about 2 eV either way. Silica's is 9.9 eV against a measured 8.9 (Afanas'ev and Stesmans, 2000), and MgO's barriers on GaN are 2.3 eV for holes and 0.1 for electrons, against a measured 1.2 and 2.8 (Supardan and colleagues, 2019)."], "against_photoemission": "This very pair wasn't compared. In the check's ZrO₂ on GaN, the insulator's conduction edge over the channel's valence edge is 0.32 eV below one group's measured value, and the barrier for holes is 0.75 eV above one group's measured value. This design may miss by another amount.", "percent_of_stacks_with_a_gap": 100.0, "channel_gap_ev": 3.154, "values": {"electron_barrier_ev": 0.27, "hole_barrier_ev": 1.207, "insulator_gap_ev": 4.631, "density_g_cm3": 5.477, "optical_permittivity": 4.143}, "standard_errors_of_sampling": {"electron_barrier_ev": 0.156, "hole_barrier_ev": 0.111, "insulator_gap_ev": 0.145, "density_g_cm3": 0.059, "optical_permittivity": 0.05}, "partly_crystallised_but_counted_with_the_rest": {"stacks": "0 of 10", "cells_of_the_glass": "0 of 6"}, "definitions": "The barrier for holes is the channel's valence edge less the insulator's, and that for electrons is the insulator's conduction edge less the channel's. By our own rule, the glass's valence edge passes over one filled level for every 20 anions, which in oxides usually puts it 0.2 to 0.7 eV under the highest, and with nitrogen can put it further. Its conduction edge passes over up to as many empty levels that are spread over fewer than ten atoms.", "run_times": ["r²SCAN and HSE06 on the channel's crystal in our DFT code (4 atoms): 11 s on 16 vCPUs (Intel Xeon).", "melt, quench and vibrations of the glass with PET-MAD, 6 runs (105 atoms): 2,635 to 2,782 s each on 4 vCPUs (AMD EPYC).", "r²SCAN relaxation of the glass in our DFT code, 6 runs (105 atoms): 156 to 496 s each on 16 vCPUs (AMD EPYC, Intel Xeon).", "levels of the glass in our DFT code, once with HSE06 and twice with dielectric-dependent PBE0, 6 runs (105 atoms): 268 to 823 s each on 16 vCPUs (AMD EPYC, Intel Xeon).", "melt and quench of the insulator on the channel with PET-MAD, 10 runs (282 atoms): 1,412 to 3,982 s each on 16 vCPUs (AMD EPYC).", "r²SCAN relaxation of the stack in our DFT code, 10 runs (372 atoms): 296 to 666 s each on 16 vCPUs (AMD EPYC, Intel Xeon)."]}